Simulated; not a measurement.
{"formula": "AcPdScSe3", "space_group": "P2_1/m", "property": "relaxed structure and formation energy", "method": {"name": "r²SCAN", "program": "dft", "known_error": "On compounds other than oxides and halides in our tests, it missed measured formation enthalpies by 0.06 eV per atom and volumes by 1.6% on average."}, "notes": ["A learned potential took the relaxation's first steps, and DFT finished it. No distortion of lower symmetry was looked for, except any that an order of spins or orbitals brings, so the crystal may be unstable against one.", "The values with spin–orbit coupling rest on a further run, with no atom moved. All the others leave it out.", "The hull is built from a list of measured and predicted phases of these elements, in the same method. Most of those were relaxed by a learned potential and then loosely by DFT, which in a few left the potential's cell as it was.", "In our tests the cohesive energies of 22 transition metals missed by 0.4 eV per atom on average, and a compound carries its elements' errors in proportion.", "A label such as Se1 counts that element's sites, in the structure's order.", "Our list of phases has no other structure of this formula, so none was compared.", "Actinium has no stable isotope, so this crystal is radioactive."], "caution": "Some of these results are doubtful; see the notes after them.", "values": {"formation_energy_eV_per_atom": -1.771, "energy_above_hull_meV_per_atom": 72, "cohesive_energy_eV_per_atom": 4.98, "band_gap_eV": 0.07, "gap_is_direct": false, "least_direct_gap_eV": 0.17, "density_g_per_cm3": 7.2, "volume_Å3_per_atom": 23.67, "magnetic_order": "none", "formation_energy_with_spin_orbit_eV_per_atom": -1.766, "band_gap_with_spin_orbit_eV": 0.07, "least_direct_gap_with_spin_orbit_eV": 0.17, "dimensions_of_bonding": 3, "is_polar": false, "nearest_neighbours_Å": {"Pd–Se": 2.52, "Sc–Se": 2.65, "Ac–Se": 3.11}, "neighbours": {"Pd": "4 Se (1 at 2.52, 2 at 2.69 and 1 at 2.88 Å), 2 Pd at 2.88 Å, 2 Sc at 3.08 Å and 3 Ac (1 at 3.43 and 2 at 3.58 Å) [PdSe₄ tetrahedron, uneven bonds, angles 98 to 118°]", "Sc": "6 Se at 2.65 to 2.79 Å and 2 Pd at 3.08 Å [ScSe₆ octahedron, angles 81 to 106°]", "Ac": "8 Se (6 at 3.11 to 3.17 and 2 at 3.69 to 3.71 Å), 3 Pd (1 at 3.43 and 2 at 3.58 Å), 2 Sc at 3.97 and 4.03 Å and 2 Ac at 4.07 Å", "Se1": "1 Pd at 2.52 Å, 2 Sc at 2.76 Å and 3 Ac (2 at 3.17 and 1 at 3.71 Å)", "Se2": "3 Sc (1 at 2.78 and 2 at 2.79 Å) and 2 Ac at 3.15 Å", "Se3": "1 Sc at 2.65 Å, 3 Pd (2 at 2.69 and 1 at 2.88 Å) and 3 Ac (2 at 3.11 and 1 at 3.69 Å)"}, "lowest_mixture_of_other_formulas": [{"formula": "AcScSe3", "space_group": "Pnma", "share_of_atoms": 0.833, "formation_energy_eV_per_atom": -2.211, "structure_is_by_analogy": true}, {"formula": "Pd", "share_of_atoms": 0.167}], "energy_above_that_mixture_meV_per_atom": 72}, "structure": {"cell": {"a": 7.752, "b": 4.068, "c": 9.369, "beta": 105.97}, "sites": [["Pd", "2e", 0.0917, 0.25, 0.1017], ["Sc", "2e", 0.6921, 0.25, 0.671], ["Ac", "2e", 0.2244, 0.25, 0.7814], ["Se", "2e", 0.0854, 0.25, 0.3694], ["Se", "2e", 0.5628, 0.25, 0.3632], ["Se", "2e", 0.7121, 0.25, 0.9576]], "relaxed_in": "r²SCAN", "before_relaxation": {"source": "a calculated one from the Alexandria database", "space_group": "P2_1/m", "cell": {"a": 7.736, "b": 4.071, "c": 9.415, "beta": 105.41}, "sites": [["Pd", "2e", 0.0956, 0.25, 0.1021], ["Sc", "2e", 0.6908, 0.25, 0.6708], ["Ac", "2e", 0.2216, 0.25, 0.7817], ["Se", "2e", 0.0847, 0.25, 0.3701], ["Se", "2e", 0.5651, 0.25, 0.3636], ["Se", "2e", 0.7101, 0.25, 0.9573]]}}, "notes_on_the_results": {"notes": ["With a gap as narrow as this crystal's, r²SCAN can put the wrong valley lowest, as it does in Ge.", "Through its 4 Se, Pd shares edges with 2 Pd, 2 Sc and 3 Ac, and corners with 2 Pd (Pd–Se–Pd 98°), 1 Sc and 6 Ac. Through its 6 Se, Sc shares a face with 1 Ac, edges with 2 Pd, 4 Sc and 3 Ac, and corners with 1 Pd and 6 Ac. Through its 8 Se, Ac shares faces with 1 Sc and 2 Ac, edges with 3 Pd, 3 Sc and 4 Ac, and corners with 6 Pd and 6 Sc.", "The formation energy is relative to fcc Pd (ferromagnetic in r²SCAN, unlike the real metal; the moments lower that metal by about 10 meV per Pd atom), hcp Sc (ferromagnetic in r²SCAN, unlike the real metal; the moments lower that metal by about 40 meV per Sc atom), fcc Ac and trigonal Se.", "No lower state came from starting with parallel spins.", "The band gap is indirect, from Γ to the zone-boundary point k = (0, 0, 0.5). The least direct gap lies at the zone-boundary point k = (0, 0, 0.5). Here k is in the reciprocal axes of the conventional cell.", "Spin–orbit coupling changes the gap by at most a third, and on average narrows the direct gaps by under a third of the least one, so the bands are taken not to be inverted by it.", "In r²SCAN, a gap as narrow as this crystal's is often half the real one, or less."]}, "run_times": {"relaxation_and_ground_state": ["The learned potential PET-MAD, first guess at the structure, which DFT may not use (12 atoms): 12 s on 4 vCPUs (AMD EPYC).", "r²SCAN single point, 3 runs (12 atoms): from 22 s (48 k-points) to 76 s (36 k-points, spin-polarised) on 4 vCPUs (Intel Xeon), summing to 2.4 min.", "r²SCAN single point, 3 runs (12 atoms): from 32 s (120 k-points, spin-polarised, light settings) to 42 s (320 k-points) on 16 vCPUs (Intel Xeon), summing to 1.9 min.", "r²SCAN relaxation (12 atoms, 144 k-points, 13 steps): 2.5 min on 16 vCPUs (Intel Xeon).", "r²SCAN single point with band energies (12 atoms, 80 k-points, bands at 138 k-points): 24 s on 16 vCPUs (Intel Xeon).", "r²SCAN single point with band energies, 5 runs (12 atoms, 80 k-points): from 43 s (bands at 20 k-points) to 57 s (bands at 33 k-points) on 4 vCPUs (Intel Xeon), summing to 4.2 min.", "r²SCAN+SOC single point with band energies, 2 runs (12 atoms, 48 k-points): 2.2 min (bands at 14 k-points) and 17 min (with a search for the band edges over many further k-points) on 16 vCPUs (Intel Xeon).", "Together these used 6.8 vCPU-hours."]}}